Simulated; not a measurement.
{"series": "Guests put into the same voids of amorphous WN, in which only the guest changes", "guest": "Au", "host": "amorphous WN", "what": "One extra Au atom, put in turn into each cell's roomiest void and the roomiest that lies 4.5 Å or more from that, and the lowest way that was found out of the place in which it comes to rest. That can be the site of a host atom, which it has pushed away. These are single hops, often uphill or with neighbours moving too, and not a path across the film.", "method": "Plane-wave PAW DFT in our DFT code, in neutral cells at the host's own lattice, with a Gaussian smearing of 0.1 eV and no vibrational terms. r²SCAN relaxed the atoms to about 0.025 eV/Å, and ran climbing-image elastic bands to 0.06, at the one k-point (¼, ¼, ¼) and without the program's default test that a top has only one unstable direction. Its energies are single points with a search for lower electronic states, on a shifted 2×2×2 mesh, with a smooth cutoff centred on 510 eV, and are extrapolated to no smearing. PBEsol and RPBE have the same structures, scaled to the host's volume in that functional, with no relaxation or search of their own, so a very low barrier can come out negative. They start from r²SCAN's state, or for a foreign guest from V to Ni afresh, with a moment on it.", "search": "The learned potential PET-MAD-S 1.6 let the guest fall, up to six times, to any lower state that it found within 2 Å or behind a barrier under 0.3 eV. It then pulled it in up to 16 directions until it rested in a well 2 Å or more away, and relaxed up to six of those paths. r²SCAN ran up to four of the lowest. From r²SCAN's start, another learned potential then made bands to up to 32 points around the guest, and r²SCAN ran up to three of the lowest. Where r²SCAN met a lower start, both searches proposed again from there, for up to six rounds in all. r²SCAN's lowest band from the last start that moves the guest 1.8 Å or more is given, with any that ends in a well preferred.", "definitions": "The solution energy is the cell's with the guest, less the host's and that of an atom of the guest's element. Where the host relaxed to a lower state once the guest was taken out, that state is the reference (host_settled_by_eV). The barrier is the path's top over its start, and the top over the element is the sum of those two. Any settling of the glass along the path counts in its top and end. Where the guest's resting place includes the chief moves of a still lower state, which the same cell reached once a guest was taken out in another run, that one is the reference (host_settled_in_another_run_by_eV). An element's reference is its crystal, relaxed in each functional: face-centred cubic Au. A rate is (kT/h) exp(−barrier/kT), with that prefactor assumed, for a guest that is already at the start. It ignores the hop back, and so is no rate of diffusion. Neighbours lie within 0.45 Å of the sum of the two covalent radii. Charges and volumes are Bader's, and are null where the program warned of unstable basins at or beside the guest, and for Be, whose charges proved erratic. Moments are Hirshfeld's, and in a host that is otherwise no magnet a small one on the cell alone may be an artefact. atoms_near lists those within 3.6 Å of the guest, by their x, y and z from it in Å. band is at the one k-point, and gives each image's distance of the guest from its start in Å, and its energy in eV. Of the other bands, an unfinished one was usually stopped as too high, so its top is no saddle, and one to no well ends under 0.05 eV below its top. band's_warnings are the program's own codes. estimated_change_at_a_relaxed_volume_eV comes from the pressures and the bulk modulus, and isn't included in any value.", "lab_check": "This missed its check. It rests on three loose measurements of Cu's activation energy, with a mark of 25% on average. The last probably includes the energy of solution, and our mean top over the element is 58% under it. We found no value that we could use for amorphous Ta–N, Ta–Si–N, Ti–Si–N, W–N or a carbide. In 32 scored cases in metallic glasses the same barrier was on average 53% off, and too low in all. So these single hops' barriers and rates shouldn't be taken for those of long-range diffusion. No solution energy was checked.", "known_errors": "Sites differ, so in nitrides and carbides a case's mean solution energy has a standard error of about 0.24 eV (34% of its typical size), and its mean barrier one of 0.23 eV (18%). In other hosts those are 0.16 eV (26%) and 0.18 eV (16%). A missed path leaves a barrier too high, and a missed site leaves a solution energy too high and usually its barrier too low. A settling of the glass that no run exposed counts as binding, and leaves a solution energy too low. The later rounds of the search lowered the first round's top by over 0.1 eV in 161 of 791 voids. In 5% of hops the motion across the top is chiefly the host's, so the barrier of the guest's own step may differ. In 15 cases, a search twice as hard from another seed moved 90 solution energies by a mean of 0.24 eV (31% of their mean size): 22 down and 14 up by over 0.1 eV, and at worst by 2.0. It moved 88 barriers by a mean of 0.29 eV (22% of their mean size): 22 down and 24 up by over 0.1 eV, and at worst by 2.5. It moved those 15 cases' mean barriers by a mean of 0.16 eV (12% of their mean size). Going from the one k-point to the mesh moved 1309 barriers of voids and vacancies by a mean of 0.05 eV (5% of their mean size), and a 3×3×3 mesh then moved 16 voids' barriers by a mean of 0.02 eV (1% of their mean size). VASP's r²SCAN, on the same structures, differed from 23 barriers by a mean of 0.005 eV (0.5% of their mean size). The test of a top's order left 13 voids' barriers unchanged, 12 of them in metallic glasses. Three more, in trial cells of nitrides, gave no comparison, as the repeat found a lower start. No larger cell was tried.", "the_host": {"cells": "3 periodic cells with no surface, chosen from four or five for a low energy and no strong Bragg peak, though so small a cell can be partly ordered or demixed. Learned potentials quenched them from the melt (NEP89, under 1 GPa, at about 200 and 500 K/ps; PET-MAD-S 1.6 at about 300 K/ps), with springs to keep hot anions from pairing. The learned PET-MAD-S 1.6 annealed each briefly and kept whichever of 360 or more local disturbances, swaps of unlike atoms among them, lowered it, and r²SCAN relaxed it to about zero stress. Such a glass can still settle further, and a deposited film can be more porous, less pure or crystalline.", "atoms_in_a_cell": {"N": 56, "W": 56}, "in_r²SCAN_without_spin": {"density_g_cm3": 14.01, "one_cell's_rough_bulk_modulus_GPa": 280, "states_at_the_Fermi_level_per_eV_and_atom": 0.3, "mean_Bader_charges_e": {"N": -1.47, "W": 1.47}}}, "over_the_voids": {"solution_energy_eV": {"count": 6, "mean": {"PBEsol": 1.06, "RPBE": 1.52}, "r²SCAN's_range": [0.5, 2.8], "r²SCAN's_standard_error": 0.37, "methods'_agreement_beyond_0.05_eV": {"on_each_member's_sign": {"agree": 6, "disagree": 0}, "on_each_pair's_order": {"agree": 12, "disagree": 2, "too_close_to_tell": 1}}}, "barrier_eV": {"count": 6, "mean": {"r²SCAN": 1.7, "PBEsol": 1.82, "RPBE": 1.62}, "r²SCAN's_range": [2.38], "r²SCAN's_standard_error": 0.21, "methods'_agreement_beyond_0.05_eV": {"on_each_member's_sign": {"agree": 6, "disagree": 0}, "on_each_pair's_order": {"agree": 15, "disagree": 0}}}, "top_over_the_element_eV": {"count": 6, "mean": {"r²SCAN": 3.07, "PBEsol": 2.88, "RPBE": 3.14}, "r²SCAN's_range": [3.8], "r²SCAN's_standard_error": 0.28, "methods'_agreement_beyond_0.05_eV": {"on_each_member's_sign": {"agree": 6, "disagree": 0}, "on_each_pair's_order": {"agree": 12, "disagree": 2, "too_close_to_tell": 1}}}}, "voids": [{"cell": 1, "solution_energy_eV": {"PBEsol": 0.27, "RPBE": 1.08}, "barrier_eV": {"r²SCAN": 2.38, "PBEsol": 2.65, "RPBE": 2.29}, "top_over_the_element_eV": {"PBEsol": 2.92, "RPBE": 3.37}, "end_over_start_eV": {"r²SCAN": 2.01, "PBEsol": 2.28, "RPBE": 1.99}, "log10_of_the_hop's_rate_per_s": {"100 °C": {"r²SCAN": -19.2, "PBEsol": -23.0, "RPBE": -18.1, "spread": 4.9}, "400 °C": {"r²SCAN": -4.6, "PBEsol": -6.7, "RPBE": -4.0, "spread": 2.7}}, "in_r²SCAN": {"start's_distance_from_the_void_Å": 0.8, "at_the_start": {"neighbours": {"N": {"count": 2, "shortest_Å": 2.41, "mean_Å": 2.42}, "W": {"count": 6, "shortest_Å": 2.66, "mean_Å": 2.88}}, "charge_e": -0.28, "volume_Å³": 18.6, "moment_μB": 0.0}, "host_atoms_displaced_over_1_Å_at_the_start": {"N": 4, "W": 1}, "rise_in_the_cell's_pressure_on_insertion_GPa": 0.44, "estimated_change_at_a_relaxed_volume_eV": {"solution_energy": 0.0, "barrier": -0.1}, "at_the_top": {"neighbours": {"N": {"count": 1, "shortest_Å": 2.28, "mean_Å": 2.28}, "W": {"count": 7, "shortest_Å": 2.71, "mean_Å": 2.85}}, "charge_e": -0.52, "volume_Å³": 20.0, "moment_μB": 0.0, "atoms_near": "N -0.40 -2.16 -0.61; W 0.95 2.16 -1.34; W 0.45 2.20 1.58; N -0.81 -1.71 1.99; W -2.27 0.27 -1.62; N 2.12 1.76 0.50; W -2.28 1.04 1.25; W 1.26 -1.96 -1.68; W 2.89 0.04 -0.37; N -0.80 0.99 2.73; N -3.06 -0.38 0.05; W -2.20 -2.04 0.76; N 0.58 1.18 -3.06; N -1.42 -0.81 -2.96; N 2.94 -2.01 -0.45"}, "moving_most_across_the_top": "W, 2.8 Å from the guest", "at_the_end": {"neighbours": {"N": {"count": 1, "shortest_Å": 2.24, "mean_Å": 2.24}, "W": {"count": 7, "shortest_Å": 2.72, "mean_Å": 2.89}}, "charge_e": -0.47, "volume_Å³": 20.4, "moment_μB": 0.0}, "jump_Å": 2.34, "neighbours_left_behind": 5, "other_atoms_that_moved_over_1_Å": ["W 1.8", "N 1.8"], "band": [[0.0, 0.0], [0.1, 0.56], [0.1, 0.77], [0.3, 0.3], [0.3, 0.23], [0.8, 0.29], [1.6, 0.73], [1.8, 1.04], [2.0, 2.09], [2.2, 2.46], [2.3, 2.12]], "other_bands'_tops_eV": ["2.77", "3.29", "3.76 (unfinished)", "7.11 (unfinished)"], "moved_with_spin": false, "rise_in_the_cell's_pressure_from_start_to_top_GPa": 2.25}}, {"cell": 1, "solution_energy_eV": {"r²SCAN": 2.8, "PBEsol": 2.46, "RPBE": 2.9}, "barrier_eV": {"r²SCAN": 0.84, "PBEsol": 1.27, "RPBE": 0.83}, "top_over_the_element_eV": {"r²SCAN": 3.64, "PBEsol": 3.73, "RPBE": 3.73}, "end_over_start_eV": {"r²SCAN": 0.41, "PBEsol": 0.71, "RPBE": 0.36}, "log10_of_the_hop's_rate_per_s": {"100 °C": {"r²SCAN": 1.6, "PBEsol": -4.3, "RPBE": 1.7, "spread": 6.0}, "400 °C": {"r²SCAN": 6.9, "PBEsol": 3.6, "RPBE": 6.9, "spread": 3.3}}, "in_r²SCAN": {"start's_distance_from_the_void_Å": 0.3, "at_the_start": {"neighbours": {"N": {"count": 2, "shortest_Å": 2.13, "mean_Å": 2.23}, "W": {"count": 10, "shortest_Å": 2.62, "mean_Å": 2.96}}, "charge_e": -0.25, "volume_Å³": 16.2, "moment_μB": 0.0}, "host_atoms_displaced_over_1_Å_at_the_start": {"N": 1}, "rise_in_the_cell's_pressure_on_insertion_GPa": 2.23, "estimated_change_at_a_relaxed_volume_eV": {"solution_energy": -0.07, "barrier": -0.09}, "at_the_top": {"neighbours": {"N": {"count": 2, "shortest_Å": 2.28, "mean_Å": 2.34}, "W": {"count": 7, "shortest_Å": 2.57, "mean_Å": 2.94}}, "charge_e": -0.34, "volume_Å³": 18.6, "moment_μB": 0.0, "atoms_near": "N -1.71 1.27 -0.81; N -0.20 -1.21 -2.07; W 1.10 -0.09 2.32; W 2.32 -0.88 -0.71; W -2.03 -0.80 -1.54; W -1.53 -0.93 2.01; N 2.63 0.24 0.93; N 1.17 2.56 -0.42; N -2.73 -0.95 0.39; N 0.95 1.91 2.36; N 0.18 1.53 -2.90; W 1.85 0.75 -2.63; W -0.59 2.85 -1.58; N 1.89 -1.84 2.03; W -2.03 2.66 0.75; N -2.55 1.13 2.03; W -0.86 -3.38 0.46"}, "moving_most_across_the_top": "the guest", "at_the_end": {"neighbours": {"N": {"count": 1, "shortest_Å": 2.26, "mean_Å": 2.26}, "W": {"count": 7, "shortest_Å": 2.58, "mean_Å": 2.75}}, "charge_e": -0.73, "volume_Å³": 19.0, "moment_μB": 0.0}, "jump_Å": 2.44, "neighbours_left_behind": 8, "other_atoms_that_moved_over_1_Å": ["N 2.1", "N 1.0"], "band": [[0.0, 0.0], [0.1, 0.58], [0.2, 0.62], [0.2, 0.25], [0.2, 0.6], [0.2, 0.48], [0.8, 0.92], [1.6, 0.42], [1.9, 0.6], [2.2, 0.49], [2.4, 0.29]], "other_bands'_tops_eV": ["1.61", "1.19 (unfinished)", "1.19 (unfinished)", "1.67 (unfinished)", "2.21 (unfinished)"], "moved_with_spin": false, "rise_in_the_cell's_pressure_from_start_to_top_GPa": 1.15}}, {"cell": 2, "solution_energy_eV": {"r²SCAN": 1.77, "PBEsol": 1.69, "RPBE": 1.91}, "barrier_eV": {"r²SCAN": 1.5, "PBEsol": 1.37, "RPBE": 1.36}, "top_over_the_element_eV": {"r²SCAN": 3.27, "PBEsol": 3.06, "RPBE": 3.28}, "end_over_start_eV": {"r²SCAN": 0.41, "PBEsol": 0.24, "RPBE": 0.45}, "log10_of_the_hop's_rate_per_s": {"100 °C": {"r²SCAN": -7.4, "PBEsol": -5.6, "RPBE": -5.5, "spread": 1.9}, "400 °C": {"r²SCAN": 1.9, "PBEsol": 2.9, "RPBE": 2.9, "spread": 1.0}}, "host_settled_in_another_run_by_eV": {"r²SCAN": 1.41}, "in_r²SCAN": {"start's_distance_from_the_void_Å": 1.0, "at_the_start": {"neighbours": {"N": {"count": 1, "shortest_Å": 2.16, "mean_Å": 2.16}, "W": {"count": 7, "shortest_Å": 2.59, "mean_Å": 2.95}}, "charge_e": -0.34, "volume_Å³": 20.6, "moment_μB": 0.0, "atoms_near": "N 0.40 -2.12 0.03; W -0.76 2.42 -0.53; N -1.96 1.51 0.93; W 1.79 0.29 -2.09; N 0.52 1.82 -2.05; W 2.07 -1.87 0.58; W 2.61 0.77 0.92; N -2.31 -1.79 0.12; W -2.77 -0.32 1.23; N 2.95 -0.52 -0.68; N 1.84 -1.02 2.36; W -0.59 2.03 2.40; N 1.47 2.18 1.90; W -0.96 0.77 -3.05; N -0.29 0.25 3.29; N -2.78 0.58 -2.18"}, "host_atoms_displaced_over_1_Å_at_the_start": {"N": 3, "W": 2}, "rise_in_the_cell's_pressure_on_insertion_GPa": 2.08, "estimated_change_at_a_relaxed_volume_eV": {"solution_energy": -0.14, "barrier": -0.09}, "at_the_top": {"neighbours": {"N": {"count": 2, "shortest_Å": 2.02, "mean_Å": 2.24}, "W": {"count": 7, "shortest_Å": 2.66, "mean_Å": 2.95}}, "charge_e": -0.14, "volume_Å³": 19.5, "moment_μB": 0.0, "atoms_near": "N 0.85 -0.72 1.68; N -0.77 -1.30 -1.93; W -0.54 1.97 -1.71; N -2.11 -0.35 1.77; W 2.31 1.43 -0.70; W 0.69 -0.19 -2.75; N 0.15 -2.81 0.38; W -2.83 0.05 -0.40; W -0.64 -2.05 2.00; N 0.91 2.77 -0.42; N -2.31 1.90 -0.70; W -1.47 -2.73 -0.90; N 2.62 -0.14 -2.01; W 2.59 -0.59 2.02; N 1.45 -2.22 -2.26"}, "moving_most_across_the_top": "N, 2.5 Å from the guest", "at_the_end": {"neighbours": {"N": {"count": 1, "shortest_Å": 2.08, "mean_Å": 2.08}, "W": {"count": 6, "shortest_Å": 2.65, "mean_Å": 2.8}}, "charge_e": -0.37, "volume_Å³": 19.6, "moment_μB": 0.0}, "jump_Å": 2.35, "neighbours_left_behind": 5, "other_atoms_that_moved_over_1_Å": ["N 1.7"], "band": [[0.0, 0.0], [0.5, 0.09], [0.7, 0.13], [1.3, 0.5], [1.8, 0.99], [2.0], [2.1, 1.32], [2.2, 0.49], [2.4, 0.19]], "other_bands'_tops_eV": ["2.31", "2.38", "2.03 (unfinished)", "3.80 (unfinished)"], "proposed_paths_that_gave_no_band": 1, "moved_with_spin": false, "rise_in_the_cell's_pressure_from_start_to_top_GPa": 0.85}}, {"cell": 2, "doubts": ["Some of these results are doubtful; see the notes after them."], "barrier_eV": {"r²SCAN": 1.63, "PBEsol": 1.49, "RPBE": 1.43}, "end_over_start_eV": {"r²SCAN": 1.59, "PBEsol": 1.41, "RPBE": 1.4}, "log10_of_the_hop's_rate_per_s": {"100 °C": {"r²SCAN": -9.1, "PBEsol": -7.3, "RPBE": -6.4, "spread": 2.7}, "400 °C": {"r²SCAN": 1.0, "PBEsol": 2.0, "RPBE": 2.4, "spread": 1.4}}, "host_settled_in_another_run_by_eV": {"r²SCAN": 0.17}, "in_r²SCAN": {"start's_distance_from_the_void_Å": 1.1, "at_the_start": {"neighbours": {"N": {"count": 1, "shortest_Å": 2.31, "mean_Å": 2.31}, "W": {"count": 6, "shortest_Å": 2.61, "mean_Å": 2.94}}, "charge_e": -0.49, "volume_Å³": 21.7, "moment_μB": 0.0, "atoms_near": "N 0.80 -0.76 -2.04; W -0.65 -2.10 1.41; W 0.58 0.33 2.66; W -2.78 -0.57 0.15; W 2.50 0.28 -1.45; N 1.07 2.12 1.82; N -1.25 1.16 -2.54; N -0.91 2.95 0.06; N 2.19 2.05 -0.80; W -1.10 -0.90 -2.84; N 2.74 -1.62 -0.57; W 1.32 -2.71 -1.50; W 0.99 3.28 0.12; N -2.85 0.62 1.84; N 2.54 -0.11 2.33; N -2.86 -0.73 -1.87; N -2.27 -2.68 0.12; N -0.56 -2.82 -2.12; W 3.00 1.64 1.09; W -2.54 2.43 0.74"}, "host_atoms_displaced_over_1_Å_at_the_start": {"N": 3, "W": 2}, "rise_in_the_cell's_pressure_on_insertion_GPa": 0.05, "estimated_change_at_a_relaxed_volume_eV": {"solution_energy": 0.0, "barrier": -0.17}, "at_the_top": {"neighbours": {"W": {"count": 7, "shortest_Å": 2.59, "mean_Å": 3.02}}, "charge_e": -0.68, "volume_Å³": 25.4, "moment_μB": 0.0}, "moving_most_across_the_top": "the guest", "at_the_end": {"neighbours": {"W": {"count": 7, "shortest_Å": 2.57, "mean_Å": 2.87}}, "charge_e": -0.81, "volume_Å³": 24.7, "moment_μB": 0.0}, "jump_Å": 2.24, "neighbours_left_behind": 4, "other_atoms_that_moved_over_1_Å": ["W 1.2"], "band": [[0.0, 0.0], [0.2, 0.22], [0.3, 1.03], [0.3, 1.09], [0.4, 0.76], [0.4, 0.84], [0.7, 0.92], [1.0, 1.16], [1.8, 1.62], [2.2, 1.54]], "other_bands'_tops_eV": ["3.30", "4.71 (unfinished)", "5.49 (unfinished)"], "moved_with_spin": false, "rise_in_the_cell's_pressure_from_start_to_top_GPa": 1.92}, "notes_on_the_results": {"doubts": ["The end lies under 0.05 eV below the top, on the band or in the single points, so the guest may fall straight back."]}}, {"cell": 3, "solution_energy_eV": {"r²SCAN": 1.79, "PBEsol": 1.44, "RPBE": 1.79}, "barrier_eV": {"r²SCAN": 2.01, "PBEsol": 2.31, "RPBE": 1.96}, "top_over_the_element_eV": {"r²SCAN": 3.8, "PBEsol": 3.75, "RPBE": 3.75}, "end_over_start_eV": {"r²SCAN": 1.21, "PBEsol": 1.36, "RPBE": 1.21}, "log10_of_the_hop's_rate_per_s": {"100 °C": {"r²SCAN": -14.2, "PBEsol": -18.3, "RPBE": -13.6, "spread": 4.7}, "400 °C": {"r²SCAN": -1.9, "PBEsol": -4.2, "RPBE": -1.5, "spread": 2.7}}, "in_r²SCAN": {"start's_distance_from_the_void_Å": 1.1, "at_the_start": {"neighbours": {"N": {"count": 1, "shortest_Å": 2.5, "mean_Å": 2.5}, "W": {"count": 8, "shortest_Å": 2.7, "mean_Å": 2.92}}, "charge_e": -0.6, "volume_Å³": 19.9, "moment_μB": 0.0}, "host_atoms_displaced_over_1_Å_at_the_start": {"N": 2, "W": 1}, "rise_in_the_cell's_pressure_on_insertion_GPa": 3.3, "estimated_change_at_a_relaxed_volume_eV": {"solution_energy": -0.16, "barrier": -0.19}, "at_the_top": {"neighbours": {"N": {"count": 1, "shortest_Å": 2.49, "mean_Å": 2.49}, "W": {"count": 9, "shortest_Å": 2.55, "mean_Å": 2.94}}, "charge_e": -0.52, "volume_Å³": 19.2, "moment_μB": 0.0}, "moving_most_across_the_top": "N, 2.8 Å from the guest", "at_the_end": {"neighbours": {"W": {"count": 8, "shortest_Å": 2.53, "mean_Å": 2.88}}, "charge_e": -0.74, "volume_Å³": 20.6, "moment_μB": 0.0}, "jump_Å": 2.29, "neighbours_left_behind": 6, "other_atoms_that_moved_over_1_Å": ["N 2.0", "N 1.3", "N 1.2", "W 1.2", "N 1.0"], "band": [[0.0, 0.0], [0.1, 0.3], [0.2, 0.39], [0.3, 1.07], [0.3, 1.04], [1.2, 1.57], [1.9, 2.07], [2.1, 1.5], [2.1, 1.24], [2.3, 1.31], [2.3, 1.47]], "band's_warnings": ["neb_end_point"], "other_bands'_tops_eV": ["2.44 (unfinished)"], "moved_with_spin": false, "rise_in_the_cell's_pressure_from_start_to_top_GPa": 1.55}}, {"cell": 3, "solution_energy_eV": {"r²SCAN": 0.5, "PBEsol": 0.44, "RPBE": 0.46}, "barrier_eV": {"r²SCAN": 1.87, "PBEsol": 1.8, "RPBE": 1.83}, "top_over_the_element_eV": {"r²SCAN": 2.37, "PBEsol": 2.23, "RPBE": 2.29}, "end_over_start_eV": {"r²SCAN": 1.8, "PBEsol": 1.76, "RPBE": 1.8}, "log10_of_the_hop's_rate_per_s": {"100 °C": {"r²SCAN": -12.4, "PBEsol": -11.4, "RPBE": -11.8, "spread": 1.0}, "400 °C": {"r²SCAN": -0.9, "PBEsol": -0.3, "RPBE": -0.6, "spread": 0.6}}, "in_r²SCAN": {"start's_distance_from_the_void_Å": 1.4, "at_the_start": {"neighbours": {"N": {"count": 1, "shortest_Å": 2.2, "mean_Å": 2.2}, "W": {"count": 8, "shortest_Å": 2.6, "mean_Å": 3.05}}, "charge_e": -0.58, "volume_Å³": 22.6, "moment_μB": 0.0}, "host_atoms_displaced_over_1_Å_at_the_start": {"N": 2}, "rise_in_the_cell's_pressure_on_insertion_GPa": 5.36, "estimated_change_at_a_relaxed_volume_eV": {"solution_energy": -0.43, "barrier": -0.08}, "at_the_top": {"neighbours": {"N": {"count": 1, "shortest_Å": 2.27, "mean_Å": 2.27}, "W": {"count": 8, "shortest_Å": 2.66, "mean_Å": 2.99}}, "charge_e": -0.39, "volume_Å³": 19.8, "moment_μB": 0.0}, "moving_most_across_the_top": "N, 2.7 Å from the guest", "at_the_end": {"neighbours": {"N": {"count": 2, "shortest_Å": 2.24, "mean_Å": 2.37}, "W": {"count": 8, "shortest_Å": 2.63, "mean_Å": 2.98}}, "charge_e": -0.31, "volume_Å³": 18.9, "moment_μB": 0.0}, "jump_Å": 1.98, "neighbours_left_behind": 4, "other_atoms_that_moved_over_1_Å": ["W 1.8", "N 1.5", "N 1.3"], "band": [[0.0, 0.0], [0.0, 0.35], [0.2, 0.22], [0.3, -0.01], [0.3, 0.48], [0.3, 0.73], [1.2, 0.98], [1.5, 1.39], [1.7, 1.71], [1.8, 1.87], [2.0, 1.8]], "proposed_paths_that_gave_no_band": 1, "moved_with_spin": false, "rise_in_the_cell's_pressure_from_start_to_top_GPa": 0.51}}], "run_times": ["a search for paths on the learned potential PET-MAD-S 1.6 (113 atoms): 8,600 s on 16 vCPUs (AMD EPYC).", "r²SCAN relaxations and elastic bands in our DFT code, for a guest in a void, 16 runs (113 atoms): 30 to 174 s each on one H200.", "searches for saddles and their ends with a learned potential, and not DFT, 8 runs (113 atoms): 25 to 105 s each on one shared H100.", "a search for paths on the learned potential PET-MAD-S 1.6, 4 runs (113 atoms): 2,094 to 3,054 s each on 4 vCPUs (AMD EPYC).", "searches for lower electronic states, and single points in r²SCAN, PBEsol and RPBE, in our DFT code, 9 runs (112 to 113 atoms): 29 to 86 s each on one H200.", "r²SCAN relaxation of an element's crystal in our DFT code (1 atoms): 7 s on 8 vCPUs (AMD EPYC).", "PBEsol relaxation of an element's crystal in our DFT code (1 atoms): 7 s on 8 vCPUs (AMD EPYC).", "RPBE relaxation of an element's crystal in our DFT code (1 atoms): 7 s on 8 vCPUs (AMD EPYC).", "searches for lower electronic states, and single points in r²SCAN, PBEsol and RPBE, in our DFT code, 2 runs (112 atoms): 30 to 36 s each on one H100."]}